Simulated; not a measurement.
{"formula": "MgZnAl14", "space_group": "Amm2", "property": "electric field gradients and quadrupole couplings", "method": {"name": "r²SCAN", "program": "dft", "known_error": "In our tests on 74 crystals, 83 quadrupole couplings of various elements lay typically 10% from the measured ones, and within 25% four times in five, though small ones can be far off."}, "caution": "Some of these results are doubtful; see the notes after them.", "values": {"sites": null}, "structure": {"cell": {"a": 9.357, "b": 5.644, "c": 9.836}, "sites": [["Mg", "2a", 0, 0, 0], ["Zn", "2a", 0, 0, 0.497], ["Al", "2b", 0.5, 0, 0.4986], ["Al", "2b", 0.5, 0, 0.9982], ["Al", "4c", 0.2469, 0, 0.664], ["Al", "4c", 0.2533, 0, 0.1665], ["Al", "4d", 0, 0.248, 0.2505], ["Al", "4e", 0.5, 0.249, 0.7477], ["Al", "8f", 0.2532, 0.2481, 0.4141]], "relaxed_in": "r²SCAN", "starting_structure": "a calculated one from the Alexandria database"}, "ground_state": {"method": "r²SCAN", "program": "dft", "energy_above_hull_meV_per_atom": 64, "magnetic_order": "none"}, "notes_on_the_results": {"notes": ["The gradients are for atoms at rest. Vzz is the tensor's principal value of largest size, in 10²¹ V/m², and η its asymmetry. C_Q is the size of eQVzz/h, for ²⁷Al, which has spin 5/2 and Q = +146.6 mb (Stone, IAEA, INDC(NDS)-0833, 2021). A site's number counts its element's sites in the structure's order. None is given as a value, since a gradient at Al didn't settle.", "At Al1, Vzz = +0.112 along a and η = 0.03, so ²⁷Al has C_Q = 0.397 MHz and its highest NQR line at 0.119 MHz. A coarser mesh of k-points changes it by 13%.", "The gradient at Al2 didn't settle, since its Vzz of about +0.16 changes by 0.05 on a coarser mesh of k-points.", "At Al3, Vzz = +0.41 at 89° to its shortest bond (to Al) and η = 0.24, so ²⁷Al has C_Q = 1.45 MHz and its highest NQR line at 0.430 MHz.", "At Al4, Vzz = −0.180 towards a neighbouring Mg and η = 0.08, so ²⁷Al has C_Q = 0.637 MHz and its highest NQR line at 0.191 MHz. A coarser mesh of k-points changes it by 14%.", "At Al5, Vzz = −0.63 at 41° to its shortest bond (to Al) and η = 0.78, so ²⁷Al has C_Q = 2.24 MHz and its highest NQR line at 0.613 MHz.", "At Al6, Vzz = −0.133 at 18° to its shortest bond (to Al) and η = 0.40, so ²⁷Al has C_Q = 0.471 MHz and its highest NQR line at 0.137 MHz. A coarser mesh of k-points changes it by 20%.", "At Al7, Vzz = ±0.30 and η = 0.97, so ²⁷Al has C_Q = 1.08 MHz and its highest NQR line at 0.286 MHz. A coarser mesh of k-points changes it by 10%.", "By Löwdin's projections, Al3's p orbital along the axis of Vzz holds 0.73 electrons, and the two across it 0.68 each on average; Al5's p orbital along the axis of Vzz holds 0.84 electrons, and the two across it 0.76 each on average; Al7's p orbital along the axis of Vzz holds 0.77 electrons, and the two across it 0.71 each on average. These counts move charge from anions to cations, so they compare only between sites with like neighbours, and to about 0.03 electron. In our tests an imbalance of under 0.2 electron followed the gradient poorly.", "Vzz at other sites: Mg −0.19, Zn +0.40. Vzz at Zn is unsure, since it changes much with the k-points.", "At another element's site that isn't called unsure, a coarser mesh of k-points may change the gradient by up to a quarter, or by 0.04 × 10²¹ V/m² where it is small."]}, "run_times": {"this_property": ["r²SCAN single point with electric field gradients, 2 runs (16 atoms): 9 s (400 k-points) and 16 s (847 k-points) on 16 vCPUs (AMD EPYC).", "r²SCAN single point (16 atoms, 864 k-points): 17 s on 16 vCPUs (AMD EPYC).", "Together these used 11 vCPU-minutes."]}}